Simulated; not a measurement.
{"formula": "LaAuAl3", "space_group": "I4mm", "property": "Bader charges", "method": {"name": "r²SCAN, with Bader's analysis of the density", "program": "our DFT code", "known_error": "In our tests on over 100 crystals, our DFT code's and VASP's mean charges of an element differed by 0.01 e in the median, and by about 0.3 e at most, in perchlorates, where our DFT code's match a calculation with all the electrons."}, "notes": ["Sites are numbered by element in the order of the structure's list, and are given only where an element's atoms differ by 0.05 e or more.", "A Bader charge is not an oxidation state: in a salt it's usually smaller, and in an alloy it also counts how the atoms share the space.", "Our own script averages the atoms' charges, and gives any maximum of the density on a bond between two like atoms of a non-metal or metalloid to those atoms.", "Electrons between the atoms, as in an electride, count as an atom's unless the density has a maximum there.", "The values leave out spin–orbit coupling."], "structure": {"cell": {"a": 4.368, "c": 10.927}, "sites": [["La", "2a", 0, 0, 0], ["Au", "2a", 0, 0, 0.3605], ["Al", "2a", 0, 0, 0.5902], ["Al", "4b", 0, 0.5, 0.2385]], "relaxed_in": "r²SCAN", "starting_structure": "a calculated one from the Materials Project"}, "values": {"mean_charges_e": {"La": 1.45, "Au": -3.09, "Al": 0.55}, "charges_of_unlike_sites_e": {"Al1": -0.04, "Al2": 0.84}, "mean_basin_volumes_Å3": {"La": 22.9, "Au": 35.6, "Al": 15.2}}, "ground_state": {"method": "r²SCAN", "program": "our DFT code", "energy_above_hull_meV_per_atom": 0, "magnetic_order": "none"}, "run_times": {"this_property": ["Our DFT code, r²SCAN single point with Bader charges (5 atoms, 864 k-points): 8 s on 4 vCPUs (AMD EPYC)."]}}